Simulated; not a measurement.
{"formula": "Co2FeGe", "space_group": "Fm-3m", "property": "shifts of the vibrations at Γ with pressure", "method": {"name": "harmonic modes at Γ, from force constants by displacements in r²SCAN, in cells with 2% less and more volume, with the shape and atoms relaxed, in the same magnetic order", "program": "The DFT code, with our own scripts for the modes and their slopes", "known_error": "In our only test on a metal, Sb, the slope was nearly twice the measured one, while in 14 insulators without moments, half of 62 measured slopes, all under 10 cm⁻¹ per GPa, were met within 0.4."}, "notes": ["A Grüneisen parameter is −d ln ν/d ln V, and a slope is that times the frequency over the bulk modulus, both at zero pressure and 0 K.", "In our tests, two codes' Grüneisen parameters differed by up to 0.15 for lines above 170 cm⁻¹, and mostly by up to 0.4 for those from 90 to 150, and none under 90 was compared.", "The k-points can move a metal's low modes far: in our tests a denser mesh raised one by half in one metal, and made a large imaginary one real in another.", "The remaining notes are on the crystal's structure and ground state.", "r²SCAN can give a metal moments that are too large, or that the real one lacks, and can choose the wrong order."], "caution": "Some of these results are doubtful; see the notes after them.", "values": {"highest_mode_slope_cm-1_per_GPa": 2.6, "highest_mode_gruneisen_parameter": 2.18, "least_gruneisen_parameter_of_modes_from_50_cm-1": 2.0, "modes": [{"frequency_cm-1": 215, "symmetry": "T1u", "allowed_in": "infrared", "gruneisen_parameter": 2.09, "slope_cm-1_per_GPa": 2.1, "kinetic_energy_and_motion": "Ge 50%, Fe 49%"}, {"frequency_cm-1": 249, "symmetry": "T2g", "allowed_in": "Raman", "gruneisen_parameter": 2.0, "slope_cm-1_per_GPa": 2.4, "kinetic_energy_and_motion": "Co 100%"}, {"frequency_cm-1": 252, "symmetry": "T1u", "allowed_in": "infrared", "gruneisen_parameter": 2.18, "slope_cm-1_per_GPa": 2.6, "kinetic_energy_and_motion": "Co 52%, Fe 28%, Ge 20%; stretches Co–Ge"}], "bulk_modulus_GPa": 210}, "structure": {"cell": {"a": 5.703}, "sites": [["Co", "8c", 0.25, 0.25, 0.25], ["Fe", "4a", 0, 0, 0], ["Ge", "4b", 0.5, 0.5, 0.5]], "relaxed_in": "r²SCAN", "starting_structure": "a calculated one from the Materials Project"}, "ground_state": {"method": "r²SCAN", "program": "dft", "energy_above_hull_meV_per_atom": 0, "magnetic_order": "ferromagnetic"}, "notes_on_the_results": {"notes": ["If it's really a metal, free electrons largely hide the infrared lines.", "A separate calculation of its harmonic spectrum, by frozen waves, found no imaginary mode at its own wavevectors."]}, "run_times": {"this_property": ["r²SCAN relaxation in a fixed cell, 3 runs (4 atoms, 17×17×17 k-mesh, spin-polarised, 1 step): 12 to 16 s each on 16 vCPUs, summing to 44 s.", "r²SCAN finite-difference Γ-point phonons with their ground state, 3 runs (4 atoms, 16×16×16 k-mesh, spin-polarised): 53 to 69 s each on 16 vCPUs (AMD EPYC), summing to 3.1 min.", "Together these used 62 vCPU-minutes."]}}